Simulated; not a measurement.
{"formula": "C8H7KO2Se", "space_group": "P2_1/c", "property": "Bader charges", "method": {"name": "r²SCAN+rVV10, with Bader's analysis of the density", "program": "our DFT code", "known_error": "In our tests on over 100 crystals, our DFT code's and VASP's mean charges of an element differed by 0.01 e in the median, and by about 0.3 e at most, in perchlorates, where our DFT code's match a calculation with all the electrons."}, "notes": ["Sites are numbered by element in the order of the structure's list, and are given only where an element's atoms differ by 0.05 e or more.", "A Bader charge is not an oxidation state: in a salt it's usually smaller, and in an alloy it also counts how the atoms share the space.", "Our own script averages the atoms' charges, and gives any maximum of the density on a bond between two like atoms of a non-metal or metalloid to those atoms.", "The remaining notes are on the crystal's structure and ground state.", "The gap in r²SCAN+rVV10 is typically 20 to 30% too narrow, by our tests."], "values": {"mean_charges_e": {"K": 0.86, "H": 0.06, "C": 0.19, "O": -1.21, "Se": -0.37}, "charges_of_unlike_sites_e": {"H1": 0.06, "H2": 0.09, "H3": 0.05, "H4": 0.04, "H5": 0.06, "H6": 0.05, "H7": 0.04, "C1": 0.79, "C2": -0.02, "C3": 0.43, "C4": 0.52, "C5": -0.03, "C6": -0.04, "C7": -0.05, "C8": -0.05, "O1": -1.25, "O2": -1.17}, "mean_basin_volumes_Å3": {"K": 20.5, "H": 6.5, "C": 10.0, "O": 15.7, "Se": 37.1}}, "structure": {"cell": {"a": 15.015, "b": 6.972, "c": 8.417, "beta": 100.48}, "sites": [["K", "4e", 0.0632, 0.1215, 0.313], ["H", "4e", 0.2427, 0.1272, 0.1721], ["H", "4e", 0.2654, 0.654, 0.4137], ["H", "4e", 0.3385, 0.2223, 0.3059], ["H", "4e", 0.3347, 0.5266, 0.7492], ["H", "4e", 0.431, 0.0773, 0.4933], ["H", "4e", 0.4337, 0.6266, 0.4749], ["H", "4e", 0.5154, 0.5097, 0.262], ["C", "4e", 0.1531, 0.5793, 0.1327], ["C", "4e", 0.2544, 0.5628, 0.1693], ["C", "4e", 0.2952, 0.0971, 0.2761], ["C", "4e", 0.3009, 0.0046, 0.55], ["C", "4e", 0.3027, 0.6061, 0.3221], ["C", "4e", 0.3948, 0.0236, 0.584], ["C", "4e", 0.3967, 0.5887, 0.3562], ["C", "4e", 0.4423, 0.5244, 0.2369], ["O", "4e", 0.1065, 0.0584, 0.6611], ["O", "4e", 0.2489, 0.0514, 0.4055], ["Se", "4e", 0.1055, 0.6902, 0.5367]], "relaxed_in": "r²SCAN+rVV10", "starting_structure": "a measured one from the Crystallography Open Database"}, "ground_state": {"method": "r²SCAN+rVV10", "program": "our DFT code", "energy_above_hull_meV_per_atom": 214, "magnetic_order": "none"}, "run_times": {"this_property": ["Our DFT code, r²SCAN+rVV10 single point with Bader charges (76 atoms, 48 k-points): 39 s on 16 vCPUs (AMD EPYC)."]}}